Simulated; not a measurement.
{"formula": "Ba3CaF8", "space_group": "I4/mmm", "property": "effective masses", "method": {"name": "r²SCAN without spin–orbit coupling or phonons, as the bare bands' conductivity masses, averaged over each edge's carriers at 300 K", "program": "The DFT code and BoltzTraP2 26.3.1", "known_error": "We have no test on bands as narrow as its holes', whose masses depend strongly on the functional, and whose real carriers often hop as small polarons, while in our tests the electrons' masses of 12 semiconductors were 8% off HSE06's."}, "notes": ["A carrier's mass is the harmonic mean over directions.", "The distance to the next band is the least at one k-point, among the states within 0.1 eV of the edge.", "Coordinates of k are in the reciprocal axes of the conventional cell.", "The remaining notes are on the crystal's structure and ground state.", "The gap of a halide in r²SCAN is typically 25 to 35% too narrow, by our tests."], "structure": {"cell": {"a": 6.019, "c": 11.979}, "sites": [["Ba", "2a", 0, 0, 0], ["Ba", "4d", 0, 0.5, 0.25], ["Ca", "2b", 0, 0, 0.5], ["F", "16m", 0.2343, 0.2343, 0.382]], "relaxed_in": "r²SCAN", "starting_structure": "a calculated one from the Alexandria database"}, "values": {"electron_mass_mₑ": 0.88, "electron_masses_by_direction_mₑ": {"in the ab plane": 0.77, "along c": 1.2}, "electron_density_of_states_mass_mₑ": 0.93, "effective_density_of_conduction_states_at_300_K_per_cm3": 2.3e+19, "conduction_bottom_at": "Γ", "distance_to_the_next_conduction_band_eV": 0.39, "hole_mass_mₑ": 4.6, "hole_masses_by_direction_mₑ": {"in the ab plane": 4.8, "along c": 4.2}, "hole_density_of_states_mass_mₑ": 11, "effective_density_of_valence_states_at_300_K_per_cm3": 9.2e+20, "valence_top_at": "near k = (0.45, 0, 0.06)", "distance_to_the_next_valence_band_eV": 0.0}, "ground_state": {"method": "r²SCAN", "program": "dft", "energy_above_hull_meV_per_atom": 38, "magnetic_order": "none"}, "run_times": {"this_property": ["r²SCAN single point with band energies, 2 runs (12 atoms, 75 k-points): 9 s (bands at 1 k-point) and 13 s (bands at 30 k-points) on 4 vCPUs (AMD EPYC).", "r²SCAN single point with band energies, 4 runs (12 atoms, 75 k-points): from 12 s to 21 s (both of those: bands at 320 k-points) on 16 vCPUs (AMD EPYC), summing to 69 s.", "BoltzTraP2, band interpolation and Boltzmann transport (12 atoms, 14 bands, 435 irreducible k-points): 6 s on 4 vCPUs (AMD EPYC).", "Together these used 20 vCPU-minutes."]}}